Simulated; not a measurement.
{"formula": "Rb3Pb2PaO6", "space_group": "P-3m1", "property": "electric field gradients and quadrupole couplings", "method": {"name": "r²SCAN", "program": "dft", "known_error": "In our tests on 74 crystals, 83 quadrupole couplings of various elements lay typically 10% from the measured ones, and within 25% four times in five, though small ones can be far off."}, "notes": ["The gradients are for atoms at rest. Vzz is the tensor's principal value of largest size. A coupling is the size of eQVzz/h, for the isotope's tabulated quadrupole moment Q (Stone, IAEA, INDC(NDS)-0833, 2021). A site's number counts its element's sites in the structure's order. The gradients are calculated with harder PAW data than usual, which can change the gradients at elements other than Pa by about a tenth.", "Spin–orbit coupling is left out, which can move the gradients at and beside Pb and Pa. In our tests it moved some heavy elements' by next to nothing, and Bi's in Bi₂Se₃ by over half.", "The remaining notes are on the crystal's structure and ground state.", "Few compounds of Pa have been made, so a missing competing phase is likelier than usual.", "Where empty 5f levels set the gap, that in r²SCAN can be far narrower than a hybrid functional's, and we haven't tested it against measurement.", "With spin–orbit coupling a gap in r²SCAN is usually too narrow, so it needn't be nearer the real one than the gap without."], "values": {"sites": {"Rb1": {"Vzz_1e21_V_per_m2": -10.3, "asymmetry": 0.0, "isotope": "87Rb", "quadrupole_coupling_size_MHz": 33.1, "highest_NQR_line_MHz": 16.5}, "Rb2": {"Vzz_1e21_V_per_m2": 3.81, "asymmetry": 0.0, "isotope": "87Rb", "quadrupole_coupling_size_MHz": 12.3, "highest_NQR_line_MHz": 6.15}, "Pb": {"Vzz_1e21_V_per_m2": -38.4, "asymmetry": 0.0}, "Pa": {"Vzz_1e21_V_per_m2": -5.6, "asymmetry": 0.0, "Vzz_axis": "along c"}, "O": {"Vzz_1e21_V_per_m2": 5.37, "asymmetry": 0.1, "isotope": "17O", "quadrupole_coupling_size_MHz": 3.32, "highest_NQR_line_MHz": 0.995}}}, "structure": {"cell": {"a": 6.252, "c": 7.477}, "sites": [["Rb", "1a", 0, 0, 0], ["Rb", "2d", "1/3", "2/3", 0.3553], ["Pb", "2d", "1/3", "2/3", 0.8252], ["Pa", "1b", 0, 0, 0.5], ["O", "6i", 0.1633, 0.8367, 0.6709]], "relaxed_in": "r²SCAN", "starting_structure": "a calculated one from the Alexandria database"}, "ground_state": {"method": "r²SCAN", "program": "dft", "energy_above_hull_meV_per_atom": 0, "magnetic_order": "none"}, "run_times": {"this_property": ["r²SCAN single point with electric field gradients (12 atoms, 144 k-points, 800 eV cutoff): 42 s on 4 vCPUs (Intel Xeon)."]}}